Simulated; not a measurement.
{"formula": "LaYPt4In2", "space_group": "P-6m2", "property": "plasma frequency and Fermi velocity", "method": {"name": "r²SCAN", "program": "The DFT code and BoltzTraP2 26.3.1", "known_error": "In our tests on 28 metals, its plasma frequencies missed the measured ones by 13% in the median and were mostly too high, most of all in the magnets Fe and FeSn, at 1.7 and 2.6 times the measured."}, "notes": ["BoltzTraP2 interpolated the bands from 264 irreducible k-points. The sums over the Fermi surface are at 300 K, without spin–orbit coupling. The plasma frequency is Drude's, unscreened. All electrons are taken to have one mean free path λ, which isn't calculated. Correlations that make electrons heavier are left out."], "values": {"plasma_frequency_eV": 4.5, "rms_fermi_velocity_1e5_m_per_s": 5.66, "resistivity_times_mean_free_path_1e-16_ohm_m2": 15.3, "lowest_plasma_frequency_eV": 3.61, "highest_plasma_frequency_eV": 4.88, "resistivity_times_mean_free_path_along_best_axis_1e-16_ohm_m2": 13.2, "resistivity_times_mean_free_path_along_worst_axis_1e-16_ohm_m2": 22.6}, "structure": {"cell": {"a": 4.591, "c": 9.252}, "sites": [["La", "1a", 0, 0, 0], ["Y", "1d", "1/3", "2/3", 0.5], ["Pt", "2g", 0, 0, 0.345], ["Pt", "2h", "1/3", "2/3", 0.1744], ["In", "2i", "2/3", "1/3", 0.2588]], "relaxed_in": "r²SCAN", "starting_structure": "a calculated one from the Open Quantum Materials Database"}, "ground_state": {"method": "r²SCAN", "program": "dft", "energy_above_hull_meV_per_atom": 10, "magnetic_order": "none"}, "notes_on_the_results": {"notes": ["The plasma frequency is 4.88 eV in the ab plane and 3.61 along c, with a root mean square of 4.50. On their own k-mesh, these sums have 0.51 states per eV and atom at the Fermi level.", "The resistivity times λ is 13.2 × 10⁻¹⁶ Ω m² in the ab plane and 22.6 along c, with a harmonic mean of 15.3."]}, "run_times": {"this_property": ["r²SCAN single point with band energies, 2 runs (8 atoms, 405 k-points): 24 s (bands at 42 k-points) and 32 s (bands at 96 k-points) on 4 vCPUs (AMD EPYC).", "r²SCAN single point with band energies, 3 runs (8 atoms, 405 k-points): from 15 s (bands at 264 k-points) to 21 s (bands at 320 k-points) on 16 vCPUs (AMD EPYC), summing to 57 s.", "BoltzTraP2, band interpolation and Boltzmann transport, 3 runs (8 atoms, 5 bands): from 8 s (264 irreducible k-points) to 12 s (96 irreducible k-points) on 4 vCPUs, summing to 32 s.", "Together these used 21 vCPU-minutes."]}}